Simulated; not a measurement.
{"formula": "Rb2EuCl5", "space_group": "Pnma", "property": "orbital make-up of the electronic states", "method": {"name": "r²SCAN+rVV10, with Löwdin's projections of the states", "program": "our DFT code", "known_error": "In our tests on 61 crystals, our DFT code and VASP agreed within 0.05 eV on a centre and 1 point on a share nine times in ten, but another choice of orbitals often changes a share by 10 to 60% of itself, and typically moves a centre by 0.1 eV, or by 0.3 for an early metal's d and 0.7 for a metal's p."}, "notes": ["Our DFT code projects the states on free atoms' orbitals, made orthogonal by Löwdin's method, and our own script averages over energy, so counts and shares are approximate.", "A shell's centre is the mean energy of the middle 80% of its filled states, over all its element's atoms, and its marks are the means around their 10% and 90% points. Its count includes its share of the bonds, so a formally empty shell has one too.", "Energies are from the valence-band top, and states are counted down to −12 eV, or −17 for Rb 4p, Eu 5d and Cl 3p. A shell may have gaps between its marks, so its centre is a mean and needn't be a level. Weight in a distant band can pull a mark far out, and the centre too.", "The shares of the highest filled and the lowest empty state are means over any states that are degenerate with them. Those within 0.3 eV can differ, since a flatter band nearby can outweigh that state.", "The rest of the states lies in shells that aren't named, such as most elements' outer s, or in no orbital, as between the atoms. Most metals' empty p shells aren't projected on, so their neighbours' counts and shares take in part of that weight.", "The d shell of Eu is wide enough to take in part of the neighbours' states, so its weight in the filled states can be too high.", "These states are calculated without spin–orbit coupling, which would split Eu 4f and Rb 4p.", "The remaining notes are on the crystal's structure and ground state.", "r²SCAN puts Eu's filled 4f levels too high, which narrows the gap of a compound of divalent Eu or closes it, and its volume can be 5% too small. It also binds trivalent Eu too weakly, by about 0.6 eV for each Eu atom beyond its usual error, in our test against measurement.", "Beside the open 4f shell of trivalent Ce, Eu or Yb, the gap in r²SCAN+rVV10 usually opens at the 4f levels, and was 4 to 8 times too narrow in our tests on five oxides.", "r²SCAN+rVV10 can choose the wrong magnetic order, or give one to a crystal that really has none."], "caution": "The crystal's structure or ground state is in some doubt; see the notes after the results.", "values": {"filled_shells": {"Rb 4p": {"electrons_per_atom": 6.0, "centre_eV": -8.24, "lower_mark_eV": -8.3, "upper_mark_eV": -8.2}, "Eu 5d": {"electrons_per_atom": 1.7, "centre_eV": null, "lower_mark_eV": null, "upper_mark_eV": -1.0}, "Eu 4f": {"electrons_per_atom": 6.3, "centre_eV": -0.98, "lower_mark_eV": -1.6, "upper_mark_eV": -0.3}, "Cl 3p": {"electrons_per_atom": 5.5, "centre_eV": -1.13, "lower_mark_eV": -2.1, "upper_mark_eV": -0.3}}, "shares_within_0.3_eV_of_the_valence_band_top_percent": {"Cl 3p": 85, "Eu 4f": 12, "Eu 5d": 1, "the rest": 2}, "shares_within_0.3_eV_of_the_conduction_band_bottom_percent": {"Eu 4f": 74, "Cl 3p": 24, "Eu 5d": 1, "the rest": 1}, "shares_of_the_highest_filled_state_percent": {"Cl 3p": 81, "Eu 4f": 17, "the rest": 2}, "shares_of_the_lowest_empty_state_percent": {"Eu 4f": 80, "Cl 3p": 17, "Eu 5d": 1, "the rest": 2}, "other_spins_edge_below_the_valence_band_top_eV": 0.12, "other_spins_edge_above_the_conduction_band_bottom_eV": 4.11, "top_and_bottom_have_opposite_spins": false}, "structure": {"cell": {"a": 12.888, "b": 8.897, "c": 8.012}, "sites": [["Rb", "8d", 0.1688, 0.0082, 0.0659], ["Eu", "4c", 0.0035, 0.25, 0.565], ["Cl", "4c", 0.0087, 0.25, 0.9115], ["Cl", "4c", 0.1824, 0.25, 0.3883], ["Cl", "4c", 0.2993, 0.25, 0.85], ["Cl", "8d", 0.0718, 0.5411, 0.6669]], "relaxed_in": "r²SCAN+rVV10", "starting_structure": "a calculated one from the Materials Project"}, "ground_state": {"method": "r²SCAN+rVV10", "program": "our DFT code", "energy_above_hull_meV_per_atom": 0, "magnetic_order": "ferromagnetic", "kind_of_order_is_decided_in_this_method": false}, "notes_on_the_results": {"notes": ["Part of Eu 5d lies far down, among the s bands, which pull its lower mark down to −13.4 eV, and can pull its centre too, which comes out at −4.20 eV, so neither is given as a value.", "The highest energy at which Rb 4p holds most of the states is −8.14 eV, and the next band begins 5.45 eV above that.", "The remaining notes are on the crystal's structure and ground state.", "Its Eu has a moment of about 6 μB, which marks it as trivalent, or nearly so. The real trivalent ion has no moment in its ground state, since its orbital moment, which is left out here, cancels its spin. r²SCAN+rVV10 also puts its one empty majority-spin 4f level at or just above the Fermi level, which closes any real gap or makes it far too narrow.", "The magnetic order is undecided, since the lowest states are too close to rank with confidence."]}, "run_times": {"this_property": ["Our DFT code, r²SCAN+rVV10 single point with density of states (32 atoms, 48 k-points, 245-point k-mesh for the density of states, spin-polarised): 8.2 min on 16 vCPUs (Intel Xeon)."]}}